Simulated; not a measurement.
{"formula": "Nb8W2Mo", "space_group": "C2/m", "property": "electric field gradients and quadrupole couplings", "method": {"name": "r²SCAN", "program": "dft", "known_error": "In our tests on 74 crystals, 83 quadrupole couplings of various elements lay typically 10% from the measured ones, and within 25% four times in five, though small ones can be far off."}, "notes": ["The gradients are for atoms at rest. Vzz is the tensor's principal value of largest size. A coupling is the size of eQVzz/h, for the isotope's tabulated quadrupole moment Q (Stone, IAEA, INDC(NDS)-0833, 2021). A site's number counts its element's sites in the structure's order.", "Spin–orbit coupling is left out, which can move the gradients at and beside W. In our tests it moved some heavy elements' by next to nothing, and Bi's in Bi₂Se₃ by over half.", "We haven't compared a gradient at W with measurement, so the known error doesn't cover it."], "caution": "Some of these results are doubtful; see the notes after them.", "values": {"sites": {"Nb1": {"Vzz_1e21_V_per_m2": 1.45, "asymmetry": 0.42, "Vzz_axis": "towards a neighbouring Mo", "isotope": "93Nb", "quadrupole_coupling_size_MHz": 11.2, "highest_NQR_line_MHz": 1.84}, "Nb2": {"Vzz_1e21_V_per_m2": -2.01, "asymmetry": 0.82, "Vzz_axis": "along c", "isotope": "93Nb", "quadrupole_coupling_size_MHz": 15.6, "highest_NQR_line_MHz": 2.45}, "Nb3": {"Vzz_1e21_V_per_m2": 2.9, "asymmetry": 0.83, "Vzz_axis": "towards a neighbouring Nb", "isotope": "93Nb", "quadrupole_coupling_size_MHz": 22.4, "highest_NQR_line_MHz": 3.52}, "Nb4": {"Vzz_1e21_V_per_m2": -2.67, "asymmetry": 0.32, "Vzz_axis": "along a (along its bonds to Nb and W)", "isotope": "93Nb", "quadrupole_coupling_size_MHz": 20.7, "highest_NQR_line_MHz": 3.42}, "W": {"Vzz_1e21_V_per_m2": -1.26, "asymmetry": 0.16}, "Mo": {"Vzz_1e21_V_per_m2": null}}}, "structure": {"cell": {"a": 13.438, "b": 4.62, "c": 7.097, "beta": 120.15}, "sites": [["Nb", "4i", 0.0943, 0, 0.4509], ["Nb", "4i", 0.1801, 0, 0.9158], ["Nb", "4i", 0.3639, 0, 0.8147], ["Nb", "4i", 0.4511, 0, 0.2753], ["W", "4i", 0.2739, 0, 0.3649], ["Mo", "2a", 0, 0, 0]], "relaxed_in": "r²SCAN", "starting_structure": "a calculated one from the Alexandria database"}, "ground_state": {"method": "r²SCAN", "program": "dft", "energy_above_hull_meV_per_atom": 8, "magnetic_order": "none"}, "notes_on_the_results": {"notes": ["In 10²¹ V/m², Vzz comes out as +0.39 (asymmetry 0.04) at Mo. That isn't given as a value, since it changes much with the k-points.", "At Nb2, a coarser mesh of k-points changes the gradient by 5%.", "By Löwdin's projections, Nb2's d orbitals hold 4.35 electrons, and dxy + dx²−y² − (dxz + dyz)/2 − dz² is +0.03, with z along the axis of Vzz; Nb3's d orbitals hold 4.30 electrons, and dxy + dx²−y² − (dxz + dyz)/2 − dz² is 0.00, with z along the axis of Vzz; Nb4's d orbitals hold 4.39 electrons, and dxy + dx²−y² − (dxz + dyz)/2 − dz² is +0.01, with z along the axis of Vzz. These counts move charge from anions to cations, so they compare only between sites with like neighbours, and to about 0.03 electron. A positive imbalance makes Vzz more positive, but uneven p orbitals, which aren't counted, often outweigh it.", "At W, a coarser mesh of k-points may change the gradient by up to a quarter, or by 0.04 × 10²¹ V/m² where it is small.", "Where the asymmetry is near 1, Vzz's sign and axis say little."]}, "run_times": {"this_property": ["r²SCAN single point with electric field gradients, 2 runs (11 atoms): 11 s (525 k-points) and 21 s (960 k-points) on 16 vCPUs (AMD EPYC).", "r²SCAN single point (11 atoms, 525 k-points): 15 s on 16 vCPUs (AMD EPYC).", "Together these used 13 vCPU-minutes."]}}